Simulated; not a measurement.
{"formula": "Hf2Cr4Zn3C3", "space_group": "C2/c", "property": "Bader charges", "method": {"name": "r²SCAN, with Bader's analysis of the density", "program": "our DFT code", "known_error": "In our tests on over 100 crystals, our DFT code's and VASP's mean charges of an element differed by 0.01 e in the median, and by about 0.3 e at most, in perchlorates, where our DFT code's match a calculation with all the electrons."}, "notes": ["A Bader charge is not an oxidation state: in a salt it's usually smaller, and in an alloy it also counts how the atoms share the space.", "Our own script averages the atoms' charges, and gives any maximum of the density on a bond between two like atoms of a non-metal or metalloid to those atoms.", "Electrons between the atoms, as in an electride, count as an atom's unless the density has a maximum there.", "The values leave out spin–orbit coupling.", "The remaining notes are on the crystal's structure and ground state.", "r²SCAN puts the magnetic metals Cr, Fe and Co too low in energy beside many of their compounds, so one that has been made can seem unstable, most of all where that element is among its competing phases.", "r²SCAN can give a metal moments that are too large, or that the real one lacks, and can choose the wrong order."], "values": {"mean_charges_e": {"Hf": 1.75, "Cr": 0.89, "Zn": -0.59, "C": -1.76}, "mean_basin_volumes_Å3": {"Hf": 13.6, "Cr": 10.2, "Zn": 16.6, "C": 10.6}}, "structure": {"cell": {"a": 8.967, "b": 5.172, "c": 13.234, "beta": 103.26}, "sites": [["Hf", "8f", 0.043, 0.0804, 0.8891], ["Cr", "8f", 0.1091, 0.4096, 0.076], ["Cr", "8f", 0.2278, 0.42, 0.4238], ["Zn", "4e", 0, 0.436, 0.25], ["Zn", "8f", 0.2413, 0.1565, 0.2516], ["C", "4c", 0.25, 0.25, 0], ["C", "8f", 0.0847, 0.2547, 0.5]], "relaxed_in": "r²SCAN", "starting_structure": "a calculated one from the Open Quantum Materials Database"}, "ground_state": {"method": "r²SCAN", "program": "our DFT code", "energy_above_hull_meV_per_atom": 68, "magnetic_order": "antiferromagnetic"}, "run_times": {"this_property": ["Our DFT code, r²SCAN single point with Bader charges (24 atoms, 300 k-points, spin-polarised): 4.7 min on 16 vCPUs (Intel Xeon)."]}}